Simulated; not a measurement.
{"formula": "LiYO2", "space_group": "P2_1/c", "property": "lattice thermal conductivity", "of": {"temperature_K": 600}, "method": {"name": "the phonons' Boltzmann equation with three-phonon, four-phonon and isotope scattering, and wave-like tunnelling between branches, on forces from r²SCAN", "program": "The DFT code, phono3py 4.13 and FourPhonon 1.3, with our own scripts for the force constants", "known_error": "In our test of r²SCAN near 300 K on 7 crystals with such strongly damped phonons, it was typically a factor of 1.4 from the measured value, and mostly too low."}, "notes": ["The conductivity is a mean over directions, for the perfect lattice as it is at 0 K, whether or not that survives to this temperature.", "The force constants were fitted to the forces in 86 randomly displaced supercells, with Born charges found by perturbation theory with r²SCAN.", "The strongest bonds set the cubic forces' share, which says little of a loosely held atom.", "The carriers' medians are weighted by the heat that each mode carries, and that of the free path needn't be the product of the other two. These medians follow whichever modes still carry the heat, so more scattering can raise them.", "Branches are counted from the lowest at each wavevector.", "The phonons' mesh has 441 wavevectors, and a listed mode's share of the heat is that of all its equivalent wavevectors together. The modes nearest Γ also stand for the longer waves that the mesh misses, so their shares, and those of the lowest frequencies, depend on the mesh.", "Tunnelling between branches is in the conductivity, and is left out of the shares of the heat and of the medians.", "Wavevectors q are in the reciprocal axes of the conventional cell.", "The remaining notes are on the crystal's structure and ground state.", "A real form can lie above another if it is made at high pressure or temperature. DFT can also misrank two forms, as r²SCAN puts rutile above anatase, and hcp Co above bcc.", "The gap in r²SCAN is typically 20 to 30% too narrow, by our tests."], "caution": "Some of these results are doubtful; see the notes after them.", "values": {"conductivity_W_per_m_K": 3.6, "conductivity_by_axis_W_per_m_K": {"a": 3.8, "b": 3.5, "c": 3.3}, "principal_conductivities_W_per_m_K": [3.3, 3.5, 4.0], "isotopically_pure_conductivity_W_per_m_K": 3.6, "conductivity_in_100_nm_grains_W_per_m_K": 3.0, "conductivity_by_axis_within_one_100_nm_grain_W_per_m_K": {"a": 3.1, "b": 3.0, "c": 2.8}, "frequency_below_which_heat_is_carried_in_100_nm_grains_cm-1": {"50%": 84, "90%": 285}, "percent_of_heat_by_the_lowest_three_branches_in_100_nm_grains": 67, "lattice_thermal_diffusivity_mm2_per_s": 1.2, "isochoric_heat_capacity_MJ_per_m3_K": 2.99, "heat_carriers": {"median_free_path_nm": 14, "median_speed_km_per_s": 3.2, "median_lifetime_ps": 4.1, "percent_of_heat_capacity_that_carries_half_the_heat": 0.87}, "frequency_below_which_heat_is_carried_cm-1": {"50%": 74, "90%": 240}, "percent_of_heat_by_frequency_cm-1": {"0 to 50": 27, "50 to 100": 41, "100 to 150": 13, "150 to 200": 7, "200 to 250": 3, "250 to 300": 2, "300 to 350": 2, "350 to 400": 1, "over 400": 4}, "percent_of_heat_by_branch": {"1": 22, "2": 30, "3": 21, "4": 3, "5": 3, "6": 2, "7 to 48": 18}, "modes_that_carry_the_most_heat": [{"branch": 1, "at": "q = (1/7, 0, −1/7)", "equivalent_wavevectors": 2, "frequency_cm-1": 31, "speed_km_per_s": 3.4, "lifetime_ps": 37, "percent_of_heat": 2.7}, {"branch": 3, "at": "q = (1/7, 0, 0)", "equivalent_wavevectors": 2, "frequency_cm-1": 67, "speed_km_per_s": 7.4, "lifetime_ps": 7.6, "percent_of_heat": 2.6}, {"branch": 2, "at": "q = (1/7, 0, −1/7)", "equivalent_wavevectors": 2, "frequency_cm-1": 32, "speed_km_per_s": 3.6, "lifetime_ps": 29, "percent_of_heat": 2.5}, {"branch": 3, "at": "q = (0, 1/9, 0)", "equivalent_wavevectors": 2, "frequency_cm-1": 42, "speed_km_per_s": 6.8, "lifetime_ps": 12, "percent_of_heat": 2.4}, {"branch": 2, "at": "q = (0, 1/9, 1/7)", "equivalent_wavevectors": 4, "frequency_cm-1": 40, "speed_km_per_s": 3.8, "lifetime_ps": 15, "percent_of_heat": 2.2}, {"branch": 3, "at": "q = (1/7, 1/9, −1/7)", "equivalent_wavevectors": 4, "frequency_cm-1": 66, "speed_km_per_s": 6.0, "lifetime_ps": 6.1, "percent_of_heat": 2.2}, {"branch": 3, "at": "q = (1/7, 1/9, 0)", "equivalent_wavevectors": 4, "frequency_cm-1": 76, "speed_km_per_s": 6.8, "lifetime_ps": 4.5, "percent_of_heat": 2.0}, {"branch": 2, "at": "q = (0, 1/9, 0)", "equivalent_wavevectors": 2, "frequency_cm-1": 22, "speed_km_per_s": 3.6, "lifetime_ps": 37, "percent_of_heat": 2.0}], "heat_capacity_weighted_anharmonic_linewidth_percent_of_frequency": 5.0, "cubic_forces_at_classical_thermal_displacements_percent_of_harmonic": 23, "four_phonon_percent_of_heat_carrying_phonons_scattering": 9, "tunnelling_percent_of_conductivity": 20}, "structure": {"cell": {"a": 6.2, "b": 6.099, "c": 6.31, "beta": 119.65}, "sites": [["Li", "4e", 0.203, 0.1596, 0.4259], ["Y", "4e", 0.2693, 0.6321, 0.5254], ["O", "4e", 0.0487, 0.6063, 0.7371], ["O", "4e", 0.4839, 0.1772, 0.1458]], "relaxed_in": "r²SCAN", "starting_structure": "a calculated one from the Materials Project"}, "ground_state": {"method": "r²SCAN", "program": "dft", "energy_above_hull_meV_per_atom": 15, "magnetic_order": "none"}, "notes_on_the_results": {"notes": ["The direction of the lowest principal value lies 4° from c.", "The conductivity would be 9% higher without four-phonon scattering, and unchanged in the relaxation-time approximation.", "Our own correction for the longest sound waves, which phono3py's mesh samples poorly, gives 12% of the conductivity.", "The grains' walls are taken to scatter every phonon. The conductivity in grains includes 0.72 W/(m K) of tunnelling, which was calculated again with the walls' scattering added to the modes' widths. The values by axis within one grain include tunnelling.", "Tunnelling isn't calculated again for the mean values without four-phonon scattering and with one isotope of each element, but is held at 0.71 W/(m K).", "By the fitted force constants, the lowest optical mode at Γ is 119 cm⁻¹, with 72% of its kinetic energy on Y and 19% on Li; and the lowest mode of the waves that double the cell, at q = (1/2, 0, 1/2), is 78 cm⁻¹, with 74% of its kinetic energy on Y and 17% on O. A mode can be low because its atoms are heavy, so these shares needn't show which atom is held most loosely.", "At 600 K its phonons are strongly damped. Heat then also shifts their frequencies, which is left out, and can change the value by a third or more.", "A separate calculation of its harmonic spectrum, by frozen waves, found no imaginary mode at its own wavevectors.", "The remaining notes are on the crystal's structure and ground state.", "The crystal lies 15 meV per atom above another structure of this formula, one built by analogy with a form of LiDyO₂, in space group Pnma."]}, "run_times": {"this_property": ["Drawing of randomly displaced supercells: 1 s on 4 vCPUs (AMD EPYC).", "r²SCAN single point, 46 runs: from 7 s (80 atoms, 4 k-points) to 13 s (80 atoms, 2×2×2 k-mesh) on 16 vCPUs, summing to 6.8 min.", "r²SCAN single point, 44 runs: from 7 s (64 atoms, 2 k-points) to 25 s (48 atoms, 2×2×2 k-mesh) on 4 vCPUs (AMD EPYC), summing to 10 min.", "r²SCAN DFPT permittivity and Born charges with their ground state (16 atoms, 48 k-points, further k-points of its own for the field's response): 17 s on 16 vCPUs (AMD EPYC).", "phono3py and FourPhonon, phonon Boltzmann transport with three-phonon scattering and randomly sampled four-phonon processes, after a fit of force constants to given forces (16 atoms, 441 three-phonon q-points): 7.7 min on 16 vCPUs (AMD EPYC).", "Together these used 4.6 vCPU-hours."]}}